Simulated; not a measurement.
{"formula": "Ta2NbPt3", "space_group": "Pmma", "property": "plasma frequency and Fermi velocity", "method": {"name": "r²SCAN", "program": "The DFT code and BoltzTraP2 26.3.1", "known_error": "In our tests on 28 metals, its plasma frequencies missed the measured ones by 13% in the median and were mostly too high, most of all in the magnets Fe and FeSn, at 1.7 and 2.6 times the measured."}, "notes": ["BoltzTraP2 interpolated the bands from 1280 irreducible k-points. The sums over the Fermi surface are at 300 K, without spin–orbit coupling. The plasma frequency is Drude's, unscreened. All electrons are taken to have one mean free path λ, which isn't calculated. Correlations that make electrons heavier are left out."], "structure": {"cell": {"a": 13.898, "b": 2.8, "c": 4.983}, "sites": [["Ta", "4i", 0.0831, 0, 0.1566], ["Nb", "2e", 0.25, 0, 0.4977], ["Pt", "2f", 0.25, 0.5, 0.9975], ["Pt", "4j", 0.083, 0.5, 0.6583]], "relaxed_in": "r²SCAN", "starting_structure": "a calculated one from the Open Quantum Materials Database"}, "values": {"plasma_frequency_eV": 4.81, "rms_fermi_velocity_1e5_m_per_s": 5.61, "resistivity_times_mean_free_path_1e-16_ohm_m2": 12.7, "lowest_plasma_frequency_eV": 3.25, "highest_plasma_frequency_eV": 6.45, "resistivity_times_mean_free_path_along_best_axis_1e-16_ohm_m2": 7.74, "resistivity_times_mean_free_path_along_worst_axis_1e-16_ohm_m2": 23.7}, "ground_state": {"method": "r²SCAN", "program": "dft", "energy_above_hull_meV_per_atom": 4, "magnetic_order": "none"}, "notes_on_the_results": {"notes": ["The plasma frequency is 6.45 eV along b, 4.14 along c and 3.25 along a, with a root mean square of 4.81. On their own k-mesh, these sums have 0.45 states per eV and atom at the Fermi level.", "The resistivity times λ is 7.74 × 10⁻¹⁶ Ω m² along b, 15.2 along c and 23.7 along a, with a harmonic mean of 12.7."]}, "run_times": {"this_property": ["r²SCAN single point with band energies, 8 runs (12 atoms, 224 k-points): from 11 s (bands at 90 k-points) to 31 s (bands at 320 k-points) on 16 vCPUs (AMD EPYC), summing to 3.0 min.", "BoltzTraP2, band interpolation and Boltzmann transport, 4 runs (12 atoms, 15 bands): from 5 s (90 irreducible k-points) to 16 s (1,280 irreducible k-points) on 4 vCPUs (AMD EPYC), summing to 39 s.", "Together these used 51 vCPU-minutes."]}}